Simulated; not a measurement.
{"film": "amorphous InGaZnO₄ of low density (5.24 g/cm³)", "defect": "one added H", "method": "Plane-wave PAW DFT in VASP 6.6.1, with the potentials In_d, Ga_d_GW, Zn, O and H, at 450 eV, in a periodic amorphous cell of about 72 metal atoms, made self-consistent at the one k-point (¼, ¼, ¼). Each run begins with a rough one in PBEsol, which in a charged cell gives a BRMIX warning, as it starts from neutral atoms. Every run is a single point at a structure that r²SCAN relaxed in our DFT code, in a cell that a learned potential had quenched. A defect's structure is a minimum from a search about one site. It needn't be the lowest there, nor its charge the stable one. The cell has one defect for about 100 O, and a uniform background cancels any charge. Its O are matched to the perfect film's by the least movement, which also names any vacant site, and a distance from the defect is from the nearest of that site and its H. r²SCAN and LAK are meta-GGAs, and HSE06 is a screened hybrid. A shift is a core electron's binding energy, as XPS sees it, less its element's mean in the perfect cell. An initial-state shift has no hole, and is that of the depth of r²SCAN's 1s level, for the metals too. A shift with the hole comes from the cost in total energy of taking an electron from one atom's O 1s, In 3d, Ga 2p or Zn 2p shell and out of the cell, while the valence electrons relax, without spin, and the atoms and the other core electrons are held. That cost less the 1s level's depth is set against its mean over eight O, or two atoms of that metal, drawn at random from the perfect cell, and the difference is added to the initial-state shift. A defect's cell is aligned with the perfect one on the levels of the half of the atoms that lie furthest from the defect. The atoms described are any hydroxyl's O, the nearest metal to any H on metal and, where electrons are trapped, the nearby metal or pair of metals whose spheres gain most s electrons in r²SCAN. Beside an H, those must also match the metals that hold the electrons in our DFT code. If that leaves no O or no metal, the most changed one is added, which is that within 4 Å whose 1s level the defect moves most, up or down. In, Ga and Zn count as bonded to O within 2.65, 2.35 and 2.5 Å, and to H within 2.45, 2.2 and 2.25, and H to O within 1.3.", "film's_making": "The film is modelled by 8 cubic, periodic and stoichiometric cells of 168 atoms, with no surface and no hydrogen of their own. A learned potential cooled each from a melt, at 10 K/ps from 1,900 to 700 K, in a swollen box that it then released, which left it less dense, with wider voids. r²SCAN relaxed the cells to zero pressure, though a cube keeps a shear stress of about 1 GPa, and aged them: it put a vacancy (neutral, and +2) or a proton at each O, or a hydride beside each metal atom, relaxed, undid that and relaxed again, and kept any form that was over 0.04 eV lower with no O–O or metal–metal bond. A wider search can still find lower ones. A sputtered or ALD film isn't made so, and its structure may differ.", "known_errors": "An initial-state shift can have the wrong sign beside a defect: in our first 450 or so defects, r²SCAN's hole added 0.4 to 1.0 eV at a hydroxyl, and took 0.3 to 1.0 eV from a metal with trapped electrons, 0.2 ± 0.1 from a hydride's metal and 0.1 ± 0.2 from an O beside a vacancy. Beside a charged defect that was alone, with no free carriers, the shifts would be roughly 0.2 eV higher for each positive charge and lower for each negative one, which can be 100% of them, and that isn't added. The few drawn atoms leave the zero of the shifts with a hole unsure by about 0.04 eV, or 8% of a shift of 0.5 eV. In five defects' cells, a cutoff of 600 eV or four k-points moved r²SCAN's shifts by at most 0.01 eV, or 2% of their mean size. Between gases, such shifts were within about 5% of those of PySCF with all electrons, though each metal had only two or three gases. No larger cell was tried, and no second code has repeated a film.", "lab_check": "Against hydroxyls' measured O 1s shifts in eight crystalline hydroxides and oxyhydroxides, r²SCAN's were 14% (0.16 eV) off on average, mostly too small, which passes our bar of 25%. LAK's and HSE06's were 12% off. In amorphous InGaZnO₄, ZnGa₂O₄ and ZnAl₂O₄, seven separations of O 1s from a metal's line, less the same in that metal's own oxide, were 92% (0.23 eV) off in r²SCAN, which misses that bar, though the sources themselves scatter by 0.1 to 0.3 eV. The shifts of metal–metal bonds in GaSe and InSe had the right sign and were 33% too small, but are too few for a test. No shift at a vacancy or a hydride was checked.", "series": "XPS shifts: added H atoms in amorphous InGaZnO₄ of low density (5.24 g/cm³)", "cell": {"name": "cell 4, site 157", "atoms_with_no_defect": "In24 Ga24 Zn24 O96", "side_Å": 13.5, "film's_density_g/cm³": 5.24}, "charge": "+1", "hydrogen_is": "a hydroxyl", "atoms_within_4_Å_of_the_defect_or_described_below,_by_their_numbers_in_this_cell,_xyz_in_Å": "H 168: 0.00 0.00 0.00; O 88: -0.39 0.16 0.87; Zn 55: -2.32 -0.05 0.58; O 89: 1.57 -1.85 0.54; In 21: 1.19 -0.63 2.19; Zn 52: -0.53 2.31 1.11; O 156: 1.96 0.36 -1.71; Zn 50: 2.22 1.66 -0.35; O 74: -0.20 -1.31 -2.47; In 18: 1.57 -1.99 -1.50; O 163: -2.26 1.91 0.25; O 83: 2.35 1.00 1.58; O 159: -0.66 1.86 -2.48; O 157: -2.83 -0.51 -1.42; O 137: 0.73 3.14 -0.05; Zn 64: -2.36 1.46 -1.78; In 3: 0.31 0.42 -3.46; Ga 36: -1.98 -1.71 -2.54; O 167: 0.22 0.14 3.87", "atoms": [{"line": "O 1s of atom 88", "is": "a hydroxyl's O", "neighbours_(and_how_many_O_each_metal_has)": "Zn at 1.97 Å (4 O), Zn at 2.17 Å (4 O), In at 2.20 Å (5 O); H at 0.970 Å", "from_the_defect_Å": 0.97, "in_the_perfect_film": "Zn at 1.85 Å (4 O), Zn at 1.96 Å (4 O), In at 2.04 Å (5 O)", "moved_from_there_Å": 0.17, "initial-state_shift_in_r²SCAN_eV": 1.44, "of_which_the_change_from_the_perfect_film_eV": 2.19, "shift_with_the_hole_eV": {"r²SCAN": 2.18, "LAK": 2.3, "HSE06": 2.23}}, {"line": "Zn 2p of atom 52", "is": "the most changed metal within 4 Å", "neighbours": "O at 1.91, 1.96, 1.97 and 2.17 Å; nearest metal Zn at 3.02 Å", "from_the_defect_Å": 2.62, "in_the_perfect_film": "O at 1.96, 1.96, 2.01 and 2.02 Å; nearest metal Zn at 2.89 Å", "moved_from_there_Å": 0.19, "initial-state_shift_in_r²SCAN_eV": 0.32, "of_which_the_change_from_the_perfect_film_eV": 0.67, "shift_with_the_hole_eV": {"r²SCAN": 0.38, "LAK": 0.43, "HSE06": 0.42}}], "other_atoms_within_4_Å": {"columns": "the atom (and its neighbours), its distance from the defect in Å, its initial-state shift in r²SCAN, and the change in that from the perfect film, in eV", "rows": ["Zn 55 (4 O) 2.40 0.69 0.55", "O 89 (In3) 2.48 -0.15 0.35", "In 21 (5 O) 2.57 0.11 0.63", "O 156 (In2GaZn) 2.63 0.19 0.10", "Zn 50 (4 O) 2.80 0.08 0.17", "O 74 (In2Ga) 2.80 0.24 0.12", "In 18 (5 O) 2.95 -0.03 0.19", "O 163 (GaZn3) 2.97 0.47 0.46", "O 83 (InGaZn) 3.00 0.32 0.28", "O 159 (InZn2) 3.17 -0.49 0.10", "O 157 (GaZn3) 3.21 0.75 0.15", "O 137 (InZn3) 3.22 0.12 0.15", "Zn 64 (4 O) 3.29 -0.03 0.22", "In 3 (5 O) 3.50 0.13 0.11", "Ga 36 (4 O) 3.65 0.38 0.10", "O 167 (In2Ga) 3.88 0.31 0.29"]}, "initial-state_shifts_in_r²SCAN_of_the_cell's_95_O_other_than_a_hydroxyl's": {"mean_change_from_the_perfect_film_of_the_9_within_4_Å_eV": 0.22, "greatest_eV": {"here": 0.84, "at_the_same_sites_in_the_perfect_film": 0.77}, "number_over_+0.8_eV": {"here": 1, "at_the_same_sites_in_the_perfect_film": 0}}, "rough_addition_to_the_shifts_beside_the_defect_if_it_were_alone,_with_no_background_or_free_carriers,_as_a_point_charge_in_the_film's_calculated_static_permittivity_eV": 0.25, "mean_seconds_for_one_hole_on_16_vCPUs,_with_the_last_two_starting_from_r²SCAN's_orbitals": {"the start in PBEsol": 262, "r²SCAN": 500, "LAK": 588, "HSE06": 2674}, "run_times": ["r²SCAN ground state, with core levels and field gradients, in VASP, 2 runs (168 to 169 atoms): 655 to 717 s each on 16 vCPUs (AMD EPYC).", "single points with a core hole in r²SCAN, then LAK, then HSE06, in VASP, 2 runs (169 atoms): 3,006 to 5,044 s each on 16 vCPUs (AMD EPYC).", "LAK ground state, with core levels and field gradients, in VASP (169 atoms): 928 s on 16 vCPUs (AMD EPYC).", "HSE06 ground state, with core levels and field gradients, in VASP (169 atoms): 3,483 s on 16 vCPUs (AMD EPYC)."]}